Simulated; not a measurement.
{"subject": "Diffusion of one S adatom on Ag(111)", "series": ["Adatoms on Ag(111), in which the adatom changes", "S adatoms on metals' close-packed faces, in which the substrate's metal changes"], "substrate": "The cell has Ag₆₄ and one adatom, in 11.53 × 11.53 Å at 60°, and is 22.6 Å high. It was cut from the fcc crystal (a = 4.077 Å in r²SCAN+rVV10), with close-packed rows along x, and its lowest 32 atoms are held. The clean slab was relaxed in each semilocal method, also from one random shake, which found nothing lower by over 0.02 eV. No other reconstruction was tried, whatever the real face does.", "method": {"r²SCAN+rVV10": "Plane-wave PAW in the DFT code, with a cutoff of 450 eV (the middle of a smooth one), 3 × 3 k-points centred on Γ, Gaussian smearing of 0.15 eV extrapolated to zero, and a dipole correction. Sites and saddles were run without spin, unless a test of each found a lower magnetic state. Each site and saddle is converged to 0.03 eV/Å on DFT's own forces, and each saddle's DFT curvature along its path is negative or nearly zero, unless a doubt says otherwise. Forces had an SCF tolerance of 1e-6 eV an atom, which is looser than the default. Each energy had the default, and the program's search for lower electronic states.", "PBEsol": "Converged in the same way at its own lattice constant (-0.6%), with a cutoff of 420 eV. Its points began at r²SCAN+rVV10's, and it had no search of its own for other sites or paths.", "RPBE": "Converged in the same way at its own lattice constant (+3.3%), with a cutoff of 420 eV. Its points began at r²SCAN+rVV10's, and it had no search of its own for other sites or paths.", "search": "The learned potential PET-MAD-S v1.6.0, corrected to this case's 9 r²SCAN+rVV10 points, proposed the structures. From 6 unlike places it found 2 sites and traced 2 paths between sites. Exchange with the surface's atoms isn't covered. Every energy here is DFT's, but which sites a saddle joins, and the stability of each point in other directions, rest on that corrected potential.", "left_out": "The energies have no zero-point or thermal part, and no spin–orbit coupling. The cell is neutral, and the surface has no defects but those named."}, "known_errors": ["Against 87 measured barriers on flat faces, mostly of metals, r²SCAN+rVV10's median error is 26% (0.08 eV), more often too high than too low, which misses our mark of 20%. Between cases that share an adatom or a substrate and differ by over 0.1 eV, it has the right order in 169 of 186 pairs, with a mean error of 47% of the mean difference. The measurements have errors too, and those of different laboratories sometimes differ severalfold. On the 67 that all three have, the median errors are 25% in r²SCAN+rVV10, 26% in PBEsol and 19% in RPBE.", "Against 26 measured adsorption energies of metal atoms, nearly all on metals, r²SCAN+rVV10's median error is 26% (0.53 eV; always guessing the measured median gives 15%), and it binds too strongly in 21. That misses our mark of 10%.", "A harder search from other starts, begun on another potential, was made for 24 random cases of this sort. It changed none of 31 barriers by over 0.03 eV, and 2 more had a value in only one of the searches. Rearranged structures are only met by chance, and it met one over 0.1 eV below the usual search's lowest in 1 of those cases. In one its lowest site was 1.6 eV (20%) higher.", "In 15 random cases on flat metals, two more layers with a finer k-mesh and more vacuum changed barriers by a mean of 0.01 eV (2% of their mean size) and at most 0.03 eV, and adsorption energies by a mean of 0.04 eV (1% or less of their mean size) and at most 0.14 eV. In 1 case the larger cell gave no barrier. In one more the two cells' lowest sites were unlike structures, 2.8 eV apart.", "In 11 random cases on flat metals, a wider cell changed barriers by a mean of 0.01 eV (3% of their mean size) and at most 0.07 eV, and adsorption energies by a mean of 0.04 eV (1% of their mean size) and at most 0.11 eV. In one more the two cells' lowest sites were unlike structures, 1.1 eV apart."], "meanings": "An adsorption energy is from the clean slab and the free atom, and is negative where the atom binds. A barrier for hopping is the highest saddle on the lowest route that was found from the adatom's lowest site to a copy of it, less that site's energy. A structure counts as rearranged, and not as a site, if an atom of the slab has left its place, or if the adatom lies over 2 Å below where it would touch the slab from above (by covalent radii).", "energies_eV": {"barrier for hopping, in the easiest direction": {"r²SCAN+rVV10": 0.184, "PBEsol": 0.207, "RPBE": 0.188}, "adsorption energy": {"r²SCAN+rVV10": -3.789, "PBEsol": -4.021, "RPBE": -3.192}}, "agreement_between_methods": ["The barrier for hopping spans 0.023 eV among these 3 methods, or 12% of their mean size.", "The adsorption energy spans 0.829 eV among these 3 methods, or 23% of their mean size.", "They agree on the sign of each energy that more than one of them gives."], "rates_per_second": {"about": "At 25, 100, 250 and 400 °C, for crossing one copy of that saddle from the site that its barrier counts from, by transition-state theory with no tunnelling or recrossing. Every method takes r²SCAN+rVV10's prefactors, which treat the adatom alone, on a held slab, as a quantum harmonic oscillator. The prefactors haven't been checked against measurements, and an error of 0.1 eV in a barrier changes a rate 49-fold at 25 °C and 5.6-fold at 400 °C.", "hopping, in the easiest direction": {"prefactor": "4.1e12, 4.1e12, 4.1e12, 4.1e12 (from vibrations of 5.2, 5.2 and 8.2 THz at the site, and 6.6 and 8.2 THz across the saddle)", "r²SCAN+rVV10": "3.2e9, 1.4e10, 6.9e10, 1.7e11", "PBEsol": "1.3e9, 6.6e9, 4.2e10, 1.2e11", "RPBE": "2.8e9, 1.2e10, 6.4e10, 1.6e11", "fastest_over_slowest": "2.4, 2, 1.7, 1.5"}}, "routes_in_r²SCAN+rVV10": {"barrier for hopping, in the easiest direction": "Routes of this height span the whole plane. On the corrected potential one of them has 2 moves, of 1.7 and 1.7 Å, and advances by (-2.9, 0.0) Å."}, "sites_and_saddles_in_r²SCAN+rVV10": {"lowest site": {"place": "an fcc hollow (above no atom of the second layer)", "nearest_neighbours_A": "3 Ag at 2.44", "height_over_the_clean_slab's_outermost_atom_A": 1.72, "most_displaced_atom_of_the_slab": "Ag, by 0.11 Å", "adatom's_Bader_charge_e": -0.61, "adatom's_Hirshfeld_moment_muB": 0.0, "change_in_the_work_function_eV": 0.31, "atoms_around_the_adatom_A": "S 0.00 0.00 0.00; Ag 0.00 1.77 -1.68; Ag 1.53 -0.89 -1.68; Ag -1.53 -0.89 -1.68; Ag 2.90 1.67 -1.74; Ag -2.90 1.67 -1.74; Ag 0.00 -3.35 -1.74"}, "saddle of the hop": {"energy_over_the_lowest_site_eV": 0.184, "place": "a bridge", "nearest_neighbours_A": "2 Ag at 2.40, 1 Ag at 2.82", "height_over_the_clean_slab's_outermost_atom_A": 1.72, "most_displaced_atom_of_the_slab": "Ag, by 0.19 Å", "adatom's_Bader_charge_e": -0.63, "adatom's_Hirshfeld_moment_muB": 0.0, "change_in_the_work_function_eV": 0.3, "adatom's_rough_share_of_the_motion_along_the_path": 0.9, "atoms_around_the_adatom_A": "S 0.00 0.00 0.00; Ag -0.87 1.37 -1.76; Ag 0.75 -1.44 -1.76; Ag 2.01 1.16 -1.59; Ag -2.15 -1.24 -1.61; Ag 0.64 0.37 -4.05"}, "other site 1": {"energy_over_the_lowest_site_eV": 0.072, "place": "an hcp hollow (above an atom of the second layer)", "nearest_neighbours_A": "3 Ag at 2.45", "height_over_the_clean_slab's_outermost_atom_A": 1.76, "most_displaced_atom_of_the_slab": "Ag, by 0.09 Å", "adatom's_Bader_charge_e": -0.61, "adatom's_Hirshfeld_moment_muB": 0.0, "change_in_the_work_function_eV": 0.33, "atoms_around_the_adatom_A": "S 0.00 0.00 0.00; Ag 0.00 -1.74 -1.72; Ag 1.51 0.87 -1.72; Ag -1.51 0.87 -1.72; Ag 2.91 -1.68 -1.77; Ag 0.00 3.36 -1.77; Ag -2.91 -1.68 -1.77; Ag 0.00 0.00 -4.09"}}, "clean_surface": {"work_function_eV": {"r²SCAN+rVV10": 4.53, "PBEsol": 4.61, "RPBE": 4.25}, "top_layer's_d_band_centre_from_the_Fermi_level_eV": {"r²SCAN+rVV10": {"Ag": -4.45}}}, "free_atom": {"moment_muB": {"r²SCAN+rVV10": 2.0, "PBEsol": 2.0, "RPBE": 2.0}}, "run_times": ["r²SCAN+rVV10 relaxation of a bulk metal in the DFT code (1 atoms): 8 s on 8 vCPUs (AMD EPYC).", "r²SCAN+rVV10 relaxation of a clean slab (64 atoms): 305 s on 16 vCPUs (AMD EPYC).", "search for sites and paths on the learned potential PET-MAD-S v1.6.0 (65 atoms): 110 s on 8 vCPUs (AMD EPYC).", "r²SCAN+rVV10 single points that steer the search in the DFT code, 2 runs (65 atoms): 46 to 185 s each on 16 vCPUs (AMD EPYC).", "search for sites and paths on the learned potential PET-MAD-S v1.6.0, corrected to the DFT points so far, 2 runs (65 atoms): 133 to 169 s each on 8 vCPUs (AMD EPYC).", "r²SCAN+rVV10 points that settle a minimum, and its search for lower states, in the DFT code, 2 runs (65 atoms): 544 to 768 s each on 16 vCPUs (AMD EPYC, Intel Xeon).", "r²SCAN+rVV10 points that settle a saddle, and its search for lower states, in the DFT code (65 atoms): 364 s on 16 vCPUs (AMD EPYC).", "r²SCAN+rVV10 single point of a clean slab, with the search for lower states, in the DFT code (64 atoms): 282 s on 16 vCPUs (AMD EPYC).", "r²SCAN+rVV10 states of a free atom in the DFT code (1 atoms): 236 s on 8 vCPUs (AMD EPYC).", "r²SCAN+rVV10 single points for the adatom's vibrations in the DFT code, 2 runs (65 atoms): 196 to 239 s each on 16 vCPUs (AMD EPYC).", "PBEsol relaxation of a bulk metal in the DFT code (1 atoms): 8 s on 8 vCPUs (AMD EPYC).", "PBEsol relaxation of a clean slab, 2 runs (64 atoms): 17 to 150 s each on 16 vCPUs (AMD EPYC).", "PBEsol single point of a clean slab, with the search for lower states, in the DFT code (64 atoms): 175 s on 16 vCPUs (AMD EPYC).", "PBEsol states of a free atom in the DFT code (1 atoms): 37 s on 8 vCPUs (AMD EPYC).", "PBEsol points that settle a minimum, and its search for lower states, in the DFT code, 2 runs (65 atoms): 203 to 252 s each on 16 vCPUs (AMD EPYC, Intel Xeon).", "PBEsol points that settle a saddle, and its search for lower states, in the DFT code (65 atoms): 277 s on 16 vCPUs (AMD EPYC).", "RPBE relaxation of a bulk metal in the DFT code (1 atoms): 8 s on 8 vCPUs (AMD EPYC).", "RPBE relaxation of a clean slab, 2 runs (64 atoms): 17 to 169 s each on 16 vCPUs (AMD EPYC).", "RPBE single point of a clean slab, with the search for lower states, in the DFT code (64 atoms): 179 s on 16 vCPUs (AMD EPYC).", "RPBE states of a free atom in the DFT code (1 atoms): 31 s on 8 vCPUs (AMD EPYC).", "RPBE points that settle a minimum, and its search for lower states, in the DFT code, 2 runs (65 atoms): 248 to 357 s each on 16 vCPUs (Intel Xeon).", "RPBE points that settle a saddle, and its search for lower states, in the DFT code (65 atoms): 313 s on 16 vCPUs (Intel Xeon)."]}